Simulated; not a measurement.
{"formula": "Fe5Zn4", "space_group": "I4/mmm", "property": "relaxed structure and formation energy", "method": {"name": "r²SCAN", "program": "dft", "known_error": "On magnetic metals in our tests, it missed measured formation enthalpies by 0.08 eV per atom and volumes by 2% on average. Its competing phases and elements may have used any of our builds. Put on one zero, their energies agreed within 0.13 meV per atom in nine of ten, but about one magnetic run in fifty ended in another state."}, "notes": ["A learned potential took the relaxation's first steps, and DFT finished it. No distortion of lower symmetry was looked for, except any that an order of spins or orbitals brings, so the crystal may be unstable against one.", "The hull is built from a list of measured and predicted phases of these elements, in the same method. Most of those were relaxed by a learned potential and then loosely by DFT, which in a few left the potential's cell as it was.", "In our tests the cohesive energies of 22 transition metals missed by 0.4 eV per atom on average, and a compound carries its elements' errors in proportion.", "The states at the Fermi level are averaged over about 0.1 eV.", "A label such as Fe1 counts that element's sites, in the structure's order.", "The formation energy is relative to ferromagnetic bcc Fe and hcp Zn.", "Our list of phases has no other structure of this formula, so none was compared.", "r²SCAN puts the magnetic metals Cr, Fe and Co too low in energy beside many of their compounds, so one that has been made can seem unstable, most of all where that element is among its competing phases. In our tests, the formation energies of CoSb, Co₂P, Zr₂Co, HfCo₂, FeGe, FeSi and Cr₃Si lay about 0.1 to 0.2 eV per atom above measured ones, but those of Pt's alloys with Cr or Fe (CrPt₃, FePt, FePt₃ and Fe₃Pt) lay about as far below.", "r²SCAN can give a metal moments that are too large, or that the real one lacks, and can choose the wrong order."], "caution": "Some of these results are doubtful; see the notes after them.", "structure": {"cell": {"a": 7.882, "c": 3.624}, "sites": [["Fe", "2a", 0, 0, 0], ["Fe", "8h", 0.3343, 0.3343, 0], ["Zn", "8i", 0.328, 0, 0]], "relaxed_in": "r²SCAN", "before_relaxation": {"source": "a calculated one from the Alexandria database", "space_group": "I4/mmm", "cell": {"a": 7.83, "c": 3.69}, "sites": [["Fe", "2a", 0, 0, 0], ["Fe", "8h", 0.336, 0.336, 0], ["Zn", "8i", 0.325, 0, 0]]}}, "values": {"formation_energy_eV_per_atom": 0.014, "energy_above_hull_meV_per_atom": 34, "cohesive_energy_eV_per_atom": 3.23, "band_gap_eV": 0.0, "states_at_fermi_level_per_eV_per_atom": 0.55, "unenhanced_sommerfeld_coefficient_mJ_per_K2_per_mol_of_atoms": 1.31, "density_g_per_cm3": 7.97, "volume_Å3_per_atom": 12.51, "magnetic_order": "ferromagnetic", "kind_of_order_is_decided_in_this_method": true, "net_moment_μB_per_formula_unit": 12.99, "dimensions_of_bonding": 3, "is_polar": false, "nearest_neighbours_Å": {"Fe–Zn": 2.57}, "neighbours": {"Fe1": "4 Zn at 2.59 Å and 8 Fe at 2.59 Å [cuboctahedron]", "Fe2": "6 Zn (4 at 2.57 and 2 at 2.64 Å) and 6 Fe (2 at 2.59 and 4 at 2.61 Å) [cuboctahedron]", "Zn": "7 Fe (4 at 2.57, 1 at 2.59 and 2 at 2.64 Å) and 5 Zn (4 at 2.64 and 1 at 2.71 Å) [cuboctahedron]"}, "lowest_mixture_of_other_formulas": [{"formula": "Fe4Zn9", "space_group": "I-43m", "share_of_atoms": 0.642, "formation_energy_eV_per_atom": -0.031, "structure_is_from": "the Materials Project"}, {"formula": "Fe", "share_of_atoms": 0.358}], "energy_above_that_mixture_meV_per_atom": 34}, "notes_on_the_results": {"notes": ["In a separate calculation of its elastic constants at 0 K, a strain lowered the structure's energy, so it came out mechanically unstable. These values are for it undistorted.", "The relaxed crystal is itself among the listed phases, one from Alexandria."]}, "run_times": {"relaxation_and_ground_state": ["The learned potential PET-OMat, first guess at the structure, which DFT may not use (9 atoms): 10 s on 4 vCPUs (AMD EPYC).", "r²SCAN single point, 9 runs: from 5 s (9 atoms, 375 k-points, light settings) to 38 s (18 atoms, 54 k-points, spin-polarised) on 4 vCPUs, summing to 3.1 min.", "r²SCAN single point, 7 runs (spin-polarised): from 6 s to 16 s (both of those: 18 atoms, 192 k-points, light settings) on 16 vCPUs (AMD EPYC), summing to 66 s.", "r²SCAN single point (36 atoms, 192 k-points, spin-polarised, light settings): 4 s on one H100 GPU.", "r²SCAN relaxation, 3 runs (spin-polarised): from 22 s (9 atoms, 320 k-points, 7 steps) to 92 s (18 atoms, 160 k-points, 10 steps) on 4 vCPUs, summing to 2.6 min.", "r²SCAN relaxation, 3 runs (spin-polarised): from 21 s (18 atoms, 150 k-points, 2 steps) to 63 s (36 atoms, 100 k-points, 8 steps) on 16 vCPUs (AMD EPYC), summing to 1.9 min.", "r²SCAN single point (9 atoms, 375 k-points, spin-polarised, light settings): 23 s on 4 vCPUs (Intel Xeon 6975P-C).", "r²SCAN single point with band energies (9 atoms, 1,029 k-points, bands at 229 k-points, spin-polarised): 14 s on 16 vCPUs (AMD EPYC).", "Together these used 76 vCPU-minutes and 4 s of an H100."]}}